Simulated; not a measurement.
{"formula": "Ag2Al2TeSe3", "space_group": "C2", "property": "self-trapping of a carrier as a small polaron", "of": {"carrier": "electron"}, "method": {"name": "r²SCAN+rVV10 supercell at one k-point, searched from several distortions in PBEsol, with the carrier's self-interaction avoided by taking its energy from an orbital of the distorted, neutral cell and its forces from a run with a twentieth of it, and corrected for the cell's size", "program": "VASP 6.6.1, with our DFT code for the permittivities, and pydefect 0.10.1 for the correction", "known_error": "In 34 cases in oxides and halides, of which only three were free holes, it agreed with measurement on whether a carrier traps itself."}, "notes": ["A starting distortion around a single atom was calculated for Al and Ag, and for no other element.", "Only a few of the crystal's bonds and sites were distorted, so a trap elsewhere isn't ruled out.", "The values leave out spin–orbit coupling.", "The remaining notes are on the crystal's structure and ground state.", "r²SCAN+rVV10 puts Cu's and Ag's filled d levels too high, so such a compound's gap is typically 0.6 to 1.1 eV too narrow, and can close."], "values": {"trapping_energy_eV": 0.0}, "structure": {"cell": {"a": 12.573, "b": 6.013, "c": 6.137, "beta": 117.71}, "sites": [["Ag", "4c", 0.133, 0, 0.873], ["Al", "4c", 0.129, 0.5251, 0.3892], ["Te", "2a", 0, 0.2886, 0], ["Se", "2b", 0, 0.7369, 0.5], ["Se", "4c", 0.2495, 0.2697, 0.7107]], "relaxed_in": "r²SCAN+rVV10", "starting_structure": "a calculated one from the Open Quantum Materials Database"}, "ground_state": {"method": "r²SCAN+rVV10", "program": "our DFT code", "energy_above_hull_meV_per_atom": 29, "magnetic_order": "none"}, "notes_on_the_results": {"notes": ["The supercell has 48 atoms, and its images lie 11.1 Å apart. In that cell, at one mean-value k-point, away from Γ, VASP relaxed three starting distortions with PBEsol, in which none bound the electron, and then the likeliest of them with r²SCAN+rVV10. In r²SCAN+rVV10, at that k-point, the undistorted cell's lowest empty orbital is 43% on Se, 29% on Ag, 17% on Al and 11% on Te, counting only what lies within spheres about the atoms, which would miss much of it if it is s-like.", "No self-trapped electron was found. Held on and around one Ag (one with 3 Se and 1 Te neighbours), it costs 0.73 eV more than a free electron at the conduction-band bottom, and is on the verge of spreading out. So the trapping energy is given as 0. A large polaron, wider than the cell, isn't ruled out."]}, "run_times": {"this_property": ["Our DFT code, r²SCAN single point, 2 runs (8 atoms): 8 s (50 k-points) and 30 s (200 k-points) on 4 vCPUs.", "Our DFT code, r²SCAN single point with band energies, 2 runs (8 atoms, 50 k-points): 9 s (bands at 5 k-points) and 18 s (bands at 106 k-points) on 4 vCPUs (AMD EPYC).", "Our DFT code, r²SCAN DFPT Γ-point phonons, permittivity and Born charges with their ground state (8 atoms, 75 k-points, 7×7×7 k-mesh for the density and further k-points of its own for the field's response): 78 s on 16 vCPUs (AMD EPYC).", "pydefect, finite-size charge corrections: 3 s on 4 vCPUs (AMD EPYC)."]}}